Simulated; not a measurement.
{"formula": "TaNb3Ga2C2", "space_group": "P3m1", "property": "plasma frequency and Fermi velocity", "method": {"name": "r²SCAN", "program": "The DFT code and BoltzTraP2 26.3.1", "known_error": "In our tests on 28 metals, its plasma frequencies missed the measured ones by 13% in the median and were mostly too high, most of all in the magnets Fe and FeSn, at 1.7 and 2.6 times the measured."}, "notes": ["BoltzTraP2 interpolated the bands from 550 irreducible k-points. The sums over the Fermi surface are at 300 K, without spin–orbit coupling. The plasma frequency is Drude's, unscreened. All electrons are taken to have one mean free path λ, which isn't calculated. Correlations that make electrons heavier are left out."], "values": {"plasma_frequency_eV": 4.6, "rms_fermi_velocity_1e5_m_per_s": 5.29, "resistivity_times_mean_free_path_1e-16_ohm_m2": 13.5, "lowest_plasma_frequency_eV": 2.75, "highest_plasma_frequency_eV": 5.29, "resistivity_times_mean_free_path_along_best_axis_1e-16_ohm_m2": 10.6, "resistivity_times_mean_free_path_along_worst_axis_1e-16_ohm_m2": 29.8}, "structure": {"cell": {"a": 3.13, "c": 13.559}, "sites": [["Ta", "1a", 0, 0, 0], ["Nb", "1a", 0, 0, 0.3186], ["Nb", "1b", "1/3", "2/3", 0.4993], ["Nb", "1b", "1/3", "2/3", 0.8197], ["Ga", "1a", 0, 0, 0.6595], ["Ga", "1b", "1/3", "2/3", 0.1592], ["C", "1c", "2/3", "1/3", 0.409], ["C", "1c", "2/3", "1/3", 0.9111]], "relaxed_in": "r²SCAN", "starting_structure": "a calculated one, made by putting other elements into a structure from the Materials Project or the Crystallography Open Database and relaxing it with the learned potential PET-OMat"}, "ground_state": {"method": "r²SCAN", "program": "dft", "energy_above_hull_meV_per_atom": 6, "magnetic_order": "none"}, "notes_on_the_results": {"notes": ["The plasma frequency is 5.29 eV in the ab plane and 2.75 along c, with a root mean square of 4.60. On their own k-mesh, these sums have 0.42 states per eV and atom at the Fermi level.", "The resistivity times λ is 10.6 × 10⁻¹⁶ Ω m² in the ab plane and 29.8 along c, with a harmonic mean of 13.5."]}, "run_times": {"this_property": ["r²SCAN single point with band energies, 2 runs (8 atoms, 441 k-points): 16 s (bands at 100 k-points) and 25 s (bands at 181 k-points) on 4 vCPUs (AMD EPYC).", "r²SCAN single point with band energies, 3 runs (8 atoms, 441 k-points): from 13 s (bands at 320 k-points) to 21 s (bands at 550 k-points) on 16 vCPUs (AMD EPYC), summing to 50 s.", "BoltzTraP2, band interpolation and Boltzmann transport, 3 runs (8 atoms, 5 bands): from 5 s (181 irreducible k-points) to 7 s (550 irreducible k-points) on 4 vCPUs (AMD EPYC), summing to 18 s.", "Together these used 17 vCPU-minutes."]}}